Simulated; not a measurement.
{"formula": "ZnGeO3", "space_group": "R3c", "property": "point defect", "of": {"defect": "F on O's site"}, "method": {"name": "r²SCAN supercell at one k-point, searched from several starting structures in PBEsol, relaxed in VASP, given its energies by single points in our DFT code, corrected for its size, and set against HSE06's band edges", "program": "VASP 6.6.1 for the supercells' structures, with our DFT code for their energies, our DFT code for the band edges and the permittivity, and pydefect 0.10.1 for the correction", "known_error": "Twenty donors' levels were 0.15 eV from measured ones on average, but the seven deeper than 0.1 eV were 0.4 off and the worst 1.4; formation energies were 0.5 eV off for Schottky and Frenkel pairs, nearly all in halides, and a like calculation of neutral oxygen vacancies was 0.8 eV off. All those tests but the oxygen vacancies' had VASP's energies for the supercells, and not our DFT code's. The cells weren't relaxed again in our DFT code, which would usually change the energies only slightly."}, "notes": ["Charges from +1 to −1 were calculated, in a supercell of 80 atoms whose images lie 10.0 Å apart. There, at one mean-value k-point, away from Γ, VASP relaxed ten defect structures with PBEsol, and then, with r²SCAN, the best at each charge that the defect held. A relaxation stops, often at its first step in the second functional, once it is predicted to gain under 4 meV more in the first or 8 meV in the second, and that gain is counted. One that runs out of steps may have up to 50 meV left. The size correction (after Kumagai and Oba) uses a static permittivity of 14 to 26 by axis.", "The remaining notes are on the crystal's structure and ground state.", "The gap of an oxide of Zn, Cd, In or tetravalent Sn in r²SCAN is often half the real one."], "caution": "Some of these results are doubtful; see the notes after them.", "structure": {"cell": {"a": 5.016, "c": 13.051}, "sites": [["Zn", "6a", 0, 0, 0], ["Ge", "6a", 0, 0, 0.2238], ["O", "18b", 0.0542, 0.345, 0.2967]], "relaxed_in": "r²SCAN", "starting_structure": "a calculated one from the Open Quantum Materials Database"}, "values": {"host_band_gap_eV": 3.68, "stable_charges": [1, 0], "further_charges_may_be_stable": true, "transition_levels": [{"charges": "+1/0", "above_valence_band_eV": 3.67, "below_conduction_band_eV": 0.01, "kind": "shallow donor"}], "formation_energy_with_fermi_level_at_valence_band_top_eV": {"+1": -2.46, "0": 1.21}, "formation_energy_with_fermi_level_in_mid_gap_eV": -0.62, "growth_for_these_energies": {"favours_the_defect": "most", "chemical_potentials_from_elements_at_0_K_eV": {"F": -3.54, "O": -2.73}, "in_equilibrium_with": ["the phases into which the crystal would decompose, in its place", "elemental Ge", "solid Zn₂GeO₄ from Alexandria", "solid ZnF₂ from the Materials Project"]}}, "ground_state": {"method": "r²SCAN", "program": "our DFT code", "energy_above_hull_meV_per_atom": 81, "magnetic_order": "none"}, "notes_on_the_results": {"notes": ["Aligned by the mean electrostatic potential, HSE06's valence-band top lies 0.96 eV below r²SCAN's, and its conduction-band bottom 0.30 eV above r²SCAN's, whose gap is 2.42 eV with the supercell's settings. Unless it is said below, a deep level stays put while those edges move, so its depth changes by that edge's shift.", "The formation energies and levels are from single points in our DFT code with r²SCAN, at the same k-point, on the structures that VASP relaxed: the perfect cell's and the defect's at a charge of +1. The elements' energies are our DFT code's too, as the chemical potentials are. The structures, the spins, the orbitals that decide which states count and the band masses are VASP's. So are r²SCAN's own gap and band edges above.", "The level (+1/0) is shallow: no deeper state of its electron was found by a search that began in PBEsol, and a hydrogen-like model with a calculated band mass of 0.26 free-electron masses binds it by roughly 0.012 eV.", "At a charge of +1, it has 2 Ge at 1.99 to 2.14 Å and 2 Zn at 2.08 to 2.43 Å, where O had 2 Ge at 1.87 to 1.95 Å and 2 Zn at 1.97 to 2.28 Å.", "These energies put the crystal 81 meV per atom above its competing phases of other formulas, so it is taken as level with them, which narrows the chemical potentials' range or fixes them.", "At a charge of −1 the extra electrons spread widely from each of the search's usual starting structures that settled in PBEsol, whose conduction band lies too low. So four distorted starting structures were relaxed again at a k-point where that band lies 0.81 eV higher. The lowest structure that kept those electrons localised gave no such state back at the usual k-point, with its atoms held. A DX centre isn't ruled out.", "F₂ and O₂ are taken as no richer than at 1000 K and 1 bar, and all else is at 0 K. With the Fermi level less than 2.46 eV above the valence-band top its energy is below zero, so it would form until it had pushed the Fermi level back. No growth is in equilibrium with so unstable a crystal. Its own atoms' chemical potentials are on average 0.08 eV higher than those that are used, and one element's may be many times that, which would shift the formation energies, but not the levels.", "Only the nearest neighbours are listed, so longer bonds may be left out. HSE06 often makes so wide a gap too narrow, by a few tenths of an eV or, in the widest, by over 2 eV, so levels may lie further from one edge or both than is given, and one just inside the true gap may be missed. The edges' error also passes into the formation energies of charged states, and of those with a shallow or localised carrier.", "The remaining notes are on the crystal's structure and ground state.", "Another structure of this formula, one from the Materials Project in space group R-3, lies 65 meV per atom below the crystal."]}, "run_times": {"this_property": ["Our DFT code, r²SCAN single point, 3 runs: from 5 s (10 atoms, 98 k-points) to 29 s (80 atoms, 1 k-point, charged cell) on 4 vCPUs (Intel Xeon), summing to 54 s.", "Our DFT code, HSE06 single point (10 atoms, 98 k-points): 15 s on 16 vCPUs (AMD EPYC).", "Our DFT code, r²SCAN single point with band energies (10 atoms, 6×6×6 k-mesh, bands at 4 k-points): 7 s on 4 vCPUs (AMD EPYC).", "Our DFT code, r²SCAN DFPT Γ-point phonons, permittivity and Born charges with their ground state (10 atoms, 162 k-points, further k-points of its own for the field's response): 2.2 min on 4 vCPUs (AMD EPYC 7R43).", "pydefect, finite-size charge corrections, 14 runs: 2 s each on 4 vCPUs, summing to 28 s.", "Its runs, timed or not, include those on the perfect crystal, and any on an element, but not those behind its hull of competing phases."]}}